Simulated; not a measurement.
{"formula": "Ba2Ru3O8", "space_group": "C2/m", "property": "phonon spectrum", "method": {"name": "harmonic phonons by finite displacements in r²SCAN", "program": "The DFT code for the forces and phonopy 4.13 for the interpolation, with our own scripts for the force constants and sums", "known_error": "In our tests of r²SCAN on magnetic insulators, mostly with a U, the highest optical frequency at Γ, without any longitudinal shift, was typically 1% from the measured one and at worst 35% (17 crystals), and the entropy, which lacks the spins' part, up to 22% too low (4)."}, "notes": ["The force constants are from frozen waves at 8 distinct wavevectors, on a superlattice that is at least 10 Å across.", "Its magnetic state has less symmetry than its space group, as has any distortion that comes with it, which can split modes, and where it makes two kinds of one named point, the softer is listed.", "The LO–TO splitting is from Born charges and ε∞ found by perturbation theory with PBEsol+U, on the crystal as relaxed in PBEsol+U, with a U of 3.5 eV on Ru, so the longitudinal modes and the highest frequency are less sure than the rest.", "The optical frequencies at Γ are without the shift of the longitudinal modes.", "The sums over the modes are given whether or not the crystal survives to each temperature, and leave out anharmonicity, thermal expansion and the spins' part.", "An instability between the calculated wavevectors could be missed, as could a weak one to a uniform strain.", "The Debye temperature is that of a Debye spectrum with the same mean frequency, and can lie far from the usual one, which rests on the sound waves.", "Wavevectors q are in the reciprocal axes of the conventional cell.", "The remaining notes are on the crystal's structure and ground state.", "r²SCAN can choose the wrong magnetic order, or give one to a crystal that really has none."], "caution": "Some of these results are doubtful; see the notes after them.", "structure": {"cell": {"a": 12.1, "b": 6.38, "c": 5.374, "beta": 110.41}, "sites": [["Ba", "4i", 0.2828, 0, 0.822], ["Ru", "2a", 0, 0, 0], ["Ru", "4h", 0, 0.2553, 0.5], ["O", "4i", 0.0884, 0, 0.3999], ["O", "4i", 0.402, 0, 0.5134], ["O", "8j", 0.0894, 0.2137, 0.8784]], "relaxed_in": "r²SCAN", "starting_structure": "a calculated one from the Alexandria database"}, "values": {"has_imaginary_modes": false, "highest_frequency_cm-1": 637, "optical_frequencies_at_gamma_cm-1": [100, 102, 104, 110, 112, 134, 160, 170, 197, 212, 238, 247, 257, 295, 304, 312, 315, 359, 364, 389, 394, 411, 420, 461, 472, 478, 480, 502, 514, 515, 527, 530, 534, 559, 604, 618], "highest_longitudinal_frequency_at_gamma_cm-1": 637, "frequencies_at_zone_boundary_cm-1": {"q = (1/2, 1/2, 1/2)": [45, 70, 90, 91, 102, 104, 114, 132, 143, 148, 149, 190, 198, 241, 260, 262, 270, 288, 324, 338, 340, 376, 384, 404, 416, 454, 458, 483, 496, 496, 503, 507, 522, 527, 553, 567, 584, 588, 598], "q = (1, 0, 0)": [46, 59, 65, 85, 97, 104, 119, 121, 146, 150, 171, 196, 213, 231, 240, 251, 301, 302, 317, 317, 359, 369, 389, 405, 418, 419, 460, 470, 479, 480, 502, 512, 521, 523, 543, 552, 604, 611, 622], "q = (1, 0, 1/2)": [57, 60, 71, 81, 95, 102, 110, 130, 133, 141, 182, 189, 216, 217, 244, 255, 294, 306, 320, 333, 353, 359, 390, 396, 426, 429, 442, 485, 490, 498, 509, 512, 526, 529, 542, 565, 577, 605, 623], "q = (1/2, 1/2, 0)": [58, 61, 72, 87, 98, 101, 103, 111, 146, 173, 179, 184, 190, 226, 234, 270, 286, 296, 324, 335, 359, 360, 387, 394, 412, 424, 465, 480, 482, 499, 508, 514, 520, 526, 559, 567, 572, 601, 610], "q = (0, 0, 1/2)": [76, 77, 89, 94, 100, 107, 115, 118, 127, 130, 184, 188, 219, 222, 242, 265, 289, 308, 315, 330, 350, 354, 392, 402, 427, 427, 441, 492, 498, 498, 513, 515, 517, 529, 544, 563, 569, 600, 621]}, "dispersion_cm-1": {"(ζ, 0, 0)": {"ζ = 0": [0, 0, 0, 100, 102, 104, 110, 111, 158, 160, 193, 197, 212, 238, 247, 257, 296, 304, 315, 318, 360, 364, 391, 394, 411, 420, 461, 478, 479, 489, 502, 515, 515, 528, 530, 552, 605, 608, 618], "ζ = 1/2*": [20, 38, 69, 85, 96, 105, 109, 113, 154, 159, 182, 196, 213, 234, 244, 254, 299, 302, 316, 318, 360, 367, 389, 401, 412, 420, 461, 475, 478, 483, 502, 513, 517, 524, 539, 552, 604, 609, 620], "ζ = 1": [46, 59, 65, 85, 97, 104, 119, 121, 146, 150, 171, 196, 213, 231, 240, 251, 301, 302, 317, 317, 359, 369, 389, 405, 418, 419, 460, 470, 479, 480, 502, 512, 521, 523, 543, 552, 604, 611, 622]}, "(0, ζ, 0)": {"ζ = 0": [0, 0, 0, 102, 104, 105, 110, 111, 134, 160, 170, 197, 214, 238, 247, 257, 299, 304, 312, 315, 360, 364, 391, 394, 411, 421, 471, 478, 479, 502, 508, 515, 527, 529, 530, 559, 605, 607, 618], "ζ = 1/2*": [51, 61, 85, 87, 89, 102, 103, 113, 147, 173, 178, 185, 190, 225, 234, 270, 288, 296, 324, 333, 353, 360, 386, 398, 412, 424, 464, 475, 487, 497, 508, 515, 525, 531, 552, 558, 574, 603, 611], "ζ = 1": [46, 59, 65, 85, 97, 104, 119, 121, 146, 150, 171, 196, 213, 231, 240, 251, 301, 302, 317, 317, 359, 369, 389, 405, 418, 419, 460, 470, 479, 480, 502, 512, 521, 523, 543, 552, 604, 611, 622]}, "(0, 0, ζ)": {"ζ = 0": [0, 0, 0, 100, 102, 104, 111, 112, 137, 160, 174, 197, 212, 238, 247, 257, 295, 304, 315, 324, 360, 364, 392, 394, 411, 421, 461, 477, 478, 502, 508, 515, 526, 530, 532, 556, 605, 618, 637], "ζ = 1/4*": [38, 44, 74, 90, 97, 110, 114, 122, 138, 155, 165, 171, 229, 233, 250, 259, 291, 308, 321, 321, 351, 363, 391, 404, 415, 423, 449, 483, 486, 501, 504, 513, 523, 533, 543, 555, 596, 606, 631], "ζ = 1/2": [76, 77, 89, 94, 100, 107, 115, 118, 127, 130, 184, 188, 219, 222, 242, 265, 289, 308, 315, 330, 350, 354, 392, 402, 427, 427, 441, 492, 498, 498, 513, 515, 517, 529, 544, 563, 569, 600, 621]}}, "density_of_states": {"bin_width_cm-1": 40, "percent_of_modes": [1, 6, 13, 6, 5, 5, 5, 6, 7, 5, 7, 5, 11, 9, 4, 5]}, "mean_frequency_cm-1": 328, "mean_frequency_by_element_cm-1": {"Ba": 104, "Ru": 241, "O": 417}, "debye_temperature_of_the_mean_frequency_K": 629, "widest_gap_cm-1": 0, "zero_point_energy_meV_per_atom": 61.0, "vibrational_free_energy_meV_per_atom": {"50 K": 61, "100 K": 59, "200 K": 48, "298 K": 29, "600 K": -64, "1000 K": -245}, "vibrational_entropy_J_per_K_mol_atoms": {"50 K": 2.0, "100 K": 6.2, "200 K": 14.5, "298 K": 21.6, "600 K": 36.9, "1000 K": 49.1}, "isochoric_heat_capacity_J_per_K_mol_atoms": {"50 K": 3.8, "100 K": 8.5, "200 K": 15.8, "298 K": 19.7, "600 K": 23.4, "1000 K": 24.4}, "isochoric_specific_heat_at_298_K_J_per_g_K": 0.363, "mean_on_site_force_constant_N_per_m": {"Ba": 106, "Ru": 457, "O": 182}, "rms_displacement_along_one_axis_at_298_K_Å": null, "rms_displacement_along_one_axis_at_0_K_Å": null, "rms_displacement_by_axis_at_298_K_Å": null}, "ground_state": {"method": "r²SCAN", "program": "dft", "energy_above_hull_meV_per_atom": 67, "magnetic_order": "antiferromagnetic"}, "notes_on_the_results": {"notes": ["No mode is imaginary at the wavevectors that were calculated. Between them the interpolation dips to 14i cm⁻¹ in a few modes, which is probably its own error. Calculated directly at q = (1/6, 1/6, −1/6), where it gave 13i, the lowest mode is 28 cm⁻¹.", "The zone's boundary is listed only where a wave doubles the cell. The softest mode there has 58% of its kinetic energy on Ba, 23% on Ru and 19% on O. O moves furthest.", "The spectrum has no gap wider than 6 cm⁻¹.", "The displacements are unsettled and may be far off, and the sums at 50 to 200 K are less sure than the rest, since they rest on the longest waves, which the interpolation makes too soft.", "The forces are those of its calculated antiferromagnetic order at 0 K.", "The dispersion's lines are in the reciprocal axes of the conventional cell, and run from Γ up to the wave that doubles the primitive cell. A point with * is interpolated, which is least sure for the lowest branches, and can make a real mode imaginary. At ζ = 0 the longitudinal modes have their shift for that direction. The moments make some equivalent directions unlike. Each line is only one of those, and its indices don't say which. Here the interpolation may well make the lowest modes too soft.", "The remaining notes are on the crystal's structure and ground state.", "In its magnetic order, a distortion strains the crystal by up to 0.4% and shifts atoms by up to 0.03 Å, which is averaged out in the structure that is given.", "Without a U, the gap in r²SCAN of a compound with moments on an open d shell can be several times too narrow.", "The ground state leaves out spin–orbit coupling, which is strong on Ru, and can change or remove the moments, and with them the order and any gap."]}, "run_times": {"this_property": ["r²SCAN single point, 191 runs (spin-polarised): from 52 s (26 atoms, 144 k-points) to 4.7 min (26 atoms, 180 k-points) on 16 vCPUs (AMD EPYC), summing to 6.8 h.", "r²SCAN single point, 20 runs (156 atoms, 30 k-points, spin-polarised): 5.4 to 7.6 min each on 32 vCPUs (AMD EPYC), summing to 2.3 h.", "PBEsol+U single point, 2 runs (26 atoms, 24 k-points, spin-polarised): 23 to 25 s each on 4 vCPUs (AMD EPYC).", "PBEsol+U single point (26 atoms, 105 k-points, spin-polarised): 21 s on 16 vCPUs (AMD EPYC).", "PBEsol+U search for the lowest filling of the orbitals (26 atoms, 8 k-points, spin-polarised, light settings): 3.6 min on 4 vCPUs (AMD EPYC).", "PBEsol+U relaxation (26 atoms, 24 k-points, spin-polarised, 7 steps): 26 s on 16 vCPUs (AMD EPYC).", "PBEsol+U single point with band energies, 2 runs (26 atoms, 105 k-points, spin-polarised): 29 s (bands at 52 k-points) and 54 s (bands at 108 k-points) on 16 vCPUs (AMD EPYC).", "PBEsol+U DFPT permittivity and Born charges with their ground state (26 atoms, 72 k-points, 144-point k-mesh for the field's response in a reduced basis, spin-polarised): 9.1 min on 32 vCPUs (AMD EPYC).", "phonopy, phonon spectrum and thermal properties from given force constants (13 atoms): 15 s on 4 vCPUs (Intel Xeon).", "phonopy, phonon density of states from given force constants (13 atoms): 6 s on 4 vCPUs (Intel Xeon).", "phonopy, phonon dispersion from given force constants (13 atoms): 2 s on 4 vCPUs (Intel Xeon).", "Together these used 187 vCPU-hours."]}}